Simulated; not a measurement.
{"formula": "MgIr3B", "space_group": "P-62m", "property": "relaxed structure and formation energy", "method": {"name": "r²SCAN", "program": "dft", "known_error": "On alloys and other crystals with few anions or none in our tests, it missed measured formation enthalpies by 0.05 eV per atom and volumes by 1.5% on average. Its competing phases and elements may have used any of our builds. Put on one zero, their energies agreed within 0.13 meV per atom in nine of ten, but about one magnetic run in fifty ended in another state."}, "notes": ["A learned potential took the relaxation's first steps, and DFT finished it. No distortion of lower symmetry was looked for, except any that an order of spins or orbitals brings, so the crystal may be unstable against one.", "The values with spin–orbit coupling rest on a further run, with no atom moved. All the others leave it out.", "The hull is built from a list of measured and predicted phases of these elements, in the same method. Most of those were relaxed by a learned potential and then loosely by DFT, which in a few left the potential's cell as it was.", "In our tests the cohesive energies of 22 transition metals missed by 0.4 eV per atom on average, and a compound carries its elements' errors in proportion.", "The states at the Fermi level are averaged over about 0.1 eV.", "A label such as Ir1 counts that element's sites, in the structure's order.", "The formation energy is relative to hcp Mg, fcc Ir and α-rhombohedral B.", "Our list of phases has no other structure of this formula, so none was compared."], "values": {"formation_energy_eV_per_atom": -0.39, "energy_above_hull_meV_per_atom": 10, "cohesive_energy_eV_per_atom": 6.24, "band_gap_eV": 0.0, "states_at_fermi_level_per_eV_per_atom": 0.55, "unenhanced_sommerfeld_coefficient_mJ_per_K2_per_mol_of_atoms": 1.3, "density_g_per_cm3": 15.19, "volume_Å3_per_atom": 13.38, "magnetic_order": "none", "formation_energy_with_spin_orbit_eV_per_atom": -0.383, "band_gap_with_spin_orbit_eV": 0.0, "states_at_fermi_level_with_spin_orbit_per_eV_per_atom": 0.55, "dimensions_of_bonding": 3, "is_polar": false, "nearest_neighbours_Å": {"Ir–B": 2.15, "Mg–Mg": 2.83}, "neighbours": {"Mg": "2 Mg at 2.83 Å, 10 Ir (4 at 2.85, 4 at 2.87 and 2 at 2.91 Å) and 2 B at 2.86 Å", "Ir1": "2 B at 2.15 Å (82° apart), 8 Ir (4 at 2.73, 2 at 2.81 and 2 at 2.83 Å) and 2 Mg at 2.91 Å", "Ir2": "2 B at 2.16 Å (82° apart), 7 Ir at 2.60 to 2.83 Å and 4 Mg (2 at 2.85 and 2 at 2.87 Å)", "B1": "6 Ir at 2.15 Å [BIr₆ trigonal prism]", "B2": "6 Ir at 2.16 Å and 3 Mg at 2.86 Å"}, "lowest_mixture_of_other_formulas": [{"formula": "Mg6Ir11B6", "space_group": "Pmmm", "share_of_atoms": 0.767, "formation_energy_eV_per_atom": -0.522, "structure_is_by_analogy": true}, {"formula": "Ir", "share_of_atoms": 0.233}], "energy_above_that_mixture_meV_per_atom": 10}, "structure": {"cell": {"a": 9.055, "c": 2.826}, "sites": [["Mg", "3f", 0.3706, 0, 0], ["Ir", "3f", 0.821, 0, 0], ["Ir", "6k", 0.1661, 0.6894, 0.5], ["B", "1b", 0, 0, 0.5], ["B", "2c", "1/3", "2/3", 0]], "relaxed_in": "r²SCAN", "before_relaxation": {"source": "a calculated one, made by putting other elements into a structure from the Materials Project or the Crystallography Open Database and relaxing it with the learned potential PET-OMat", "space_group": "P-62m", "cell": {"a": 9.097, "c": 2.852}, "sites": [["Mg", "3f", 0.3746, 0, 0], ["Ir", "3f", 0.8204, 0, 0], ["Ir", "6k", 0.1691, 0.694, 0.5], ["B", "1b", 0, 0, 0.5], ["B", "2c", "1/3", "2/3", 0]]}}, "notes_on_the_results": {"notes": ["No lower state came from starting with parallel spins."]}, "run_times": {"relaxation_and_ground_state": ["The learned potential PET-MAD, first guess at the structure, which DFT may not use (15 atoms): 15 s on 4 vCPUs (Intel Xeon).", "r²SCAN single point, 5 runs (15 atoms): from 14 s (208 k-points, light settings) to 37 s (612 k-points) on 4 vCPUs, summing to 2.1 min.", "r²SCAN relaxation, 2 runs (15 atoms): 16 s (208 k-points, 6 steps) and 17 s (612 k-points, 4 steps) on 16 vCPUs (AMD EPYC).", "r²SCAN single point with band energies (15 atoms, 350 k-points, bands at 138 k-points): 20 s on 16 vCPUs (AMD EPYC).", "r²SCAN single point with density of states (15 atoms, 160 k-points, 1,280-point k-mesh for the density of states): 14 s on 16 vCPUs (AMD EPYC).", "r²SCAN+SOC single point with density of states (15 atoms, 160 k-points, 1,280-point k-mesh for the density of states): 44 s on 16 vCPUs (AMD EPYC).", "Together these used 39 vCPU-minutes."]}}